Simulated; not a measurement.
{"title": "On ZnF₂(110), SiCl₄ hands one Cl to one Zn atom, and leaves with one of the surface's halogen atoms", "sort": "barrier of a ligand exchange", "process": "A model of a step in thermal atomic layer etching. Materials and reagents are varied systematically, so this pair needn't be a known or workable etch.", "equation": "F* + SiCl₄ → Cl* + SiFCl₃", "notation": "A star marks what is bound to the surface. Each gas is the one written molecule, though some would condense or form dimers, as those of Al and Ga do strongly.", "surface": "ZnF₂(110). The reacting atom is one of the top Zn atoms, chosen for its low coordination. It starts with 5 F as neighbours, of which no F is terminal. Only paths that hand the ligand to that atom were searched.", "series": [{"series": "On fluorides and fluorinated surfaces, SiCl₄ hands one Cl to a metal atom, and leaves with one of the surface's halogen atoms", "what_changes": "the surface", "here": "ZnF₂(110)"}, {"series": "On surfaces of ZnF₂, SiCl₄ hands one Cl to a metal atom, and leaves with one of the surface's halogen atoms", "what_changes": "the face or the site", "here": "ZnF₂(110)"}, {"series": "On the (110) face of a rutile difluoride, SiCl₄ hands one Cl to a metal atom, and leaves with one of the surface's halogen atoms", "what_changes": "the compound", "here": "ZnF₂"}, {"series": "On ZnF₂(110), a reagent hands one Cl to one Zn atom, and leaves with one of the surface's halogen atoms", "what_changes": "the reagent", "here": "SiCl₄"}, {"series": "On ZnF₂(110), MCl₄ hands one Cl to one Zn atom, and leaves with one of the surface's halogen atoms", "what_changes": "the central atom M", "here": "Si"}, {"series": "On ZnF₂(110), a compound of Si hands one Cl to one Zn atom, and leaves with one of the surface's halogen atoms", "what_changes": "the ligands that stay", "here": "SiCl₄"}, {"series": "On ZnF₂(110), SiCl₄ hands one Cl after another to one Zn atom", "what_changes": "the number that the atom has already", "here": 0}, {"series": "On ZnF₂(110), SiL₄ hands one L to one Zn atom, and leaves with one of the surface's halogen atoms", "what_changes": "the ligand L", "here": "Cl"}], "method": {"slab": "The slab was cut from the crystal, at r²SCAN+rVV10's lattice, as a stoichiometric and nonpolar one whose ending the learned potential PET-MAD chose. Both its sides were relaxed in r²SCAN+rVV10 before its lowest atoms were held. For this record DFT relaxed all but the 40 held atoms of the slab's 144 (Zn₄₈F₉₆), in a periodic cell of 13.24 by 14.13 Å at 62° (1.65 nm²) that is 27.5 Å high.", "dft": "Plane-wave PAW DFT, with a cutoff of 570 eV (around which the plane waves fade out), the Γ point alone, Gaussian smearing of 0.02 eV and a dipole correction. Each gas is one molecule in a box, at the same cutoff. Structures were converged on r²SCAN+rVV10's own forces, to 0.03 eV/Å unless a doubt says otherwise, by our optimiser, in which a learned potential only chooses the next point. Each energy is then a single point with a search for lower electronic states, magnetic ones included. The values in HSE06-D3(BJ), rev-vdW-DF2, RPBE and ωB97M-V are such single points on r²SCAN+rVV10's structures, and not those methods' own minima or saddles. RPBE has no dispersion term, so can put a state that dispersion binds, as it does a large adsorbed molecule, far too high.", "search": "Paths were searched with the potential PET-MAD (PET-MAD-S 1.6, learned from r²SCAN without spin), with D3(BJ) added. From 64 choices of reacting atoms it relaxed 199 poses with the bonds half made, tried to climb from 34 of them to saddles, and drove the bonds from 20 other starts, and found 27 paths, repeats included. The choices were of these sorts: Si goes to a bridging F that isn't bonded to that Zn atom; Si goes to a bridging F of the same Zn atom. 4 of the lowest paths were then tried in DFT. The record gives one that runs downhill from the gas if there is one, and otherwise the lowest, preferring those without side reactions. Each saddle has a negative curvature in DFT, and was followed down on both sides. A lower path, or another reaction altogether, may exist. Any barrier between the gas and the path's start wasn't searched for in DFT. Where a path's products lie above its saddle, it was ranked mostly by their energy in the potential. The potential also searched for deeper bound states, from about 30 starts in which the ligand had already passed.", "zero_point_terms": "They are harmonic, from the vibrations of 14 atoms at and around the reacting bonds, with all the others held.", "warnings": "The optimiser's points go through the program's interface for dynamics, which can warn of a trajectory's energy whenever the search jumps to an unrelated structure. A real change of electronic state at a given structure shows against its single point, and is then listed as a doubt."}, "known_errors": ["This sort missed our check against the temperatures at which chlorosilanes begin to exchange Cl for F on fluoride powders, which tests only an order. Over 14 cases, the path's highest point over the free reagent in r²SCAN+rVV10 put 16 of 22 like pairs (73%) in the measured order, where the mark was 75% and chance gives 50%. No other reagent or sort of surface was tested. Si(CH₃)₄, which doesn't react, lay above SiCl₄ on 5 of the 5 fluorides that have both values, where the mark was 5 of 6. No single step's measured barrier was found.", "A search with twice the effort and another seed led DFT to a highest saddle or a product over 0.1 eV lower in 8 of 28 repeated cases (by up to 1.19 eV), and to another sort of outcome in 3. On bare oxides alone, it found a lower one in 4 of 7. A finer k-mesh changed 14 cases' energies by 0.003 eV on average (0.4% of their mean size), and by at most 0.01.", "Molecules and crystals passed our check of the changes between like cases, against measured or tabulated enthalpies, which include the vibrations that these energies lack. r²SCAN+rVV10's mean errors, with their shares of the enthalpies' mean size, were 0.17 eV (5%) for 19 sublimations of halides, 0.10 eV (9%) for 13 gaseous dimers and adducts, 0.31 eV (33%) for 9 gas reactions that each exchange two to four F for Cl (half of it from InF₃ alone) and 0.33 eV (35%) for 4 reactions that form gaseous acetylacetonates. In the first two groups its values mostly lie above the enthalpies. On r²SCAN+rVV10's structures the four shares were 4, 8, 50 and 52% in HSE06-D3(BJ); 11, 10, 39 and 46% in rev-vdW-DF2; 43, 42, 41 and 53% in RPBE; 4, 5, 35 and 24% in ωB97M-V.", "Energies are electronic ones, extrapolated to no smearing, with no zero-point, thermal or entropy terms and no spin–orbit coupling. They hold for this slab and coverage, and the slab's size wasn't varied for this case."], "reacting_bonds": {"site_and_mechanism": "Si goes to a bridging F that isn't bonded to that Zn atom", "bonds_to_form": ["Cl148–Zn43", "Si145–F130"], "bonds_to_break": ["Si145–Cl148"]}, "outcome": "One saddle was found on the path. Off this path, a larger rise is the leaving molecule's desorption (with any later settling of the surface), after the exchange, from the most strongly bound state that a separate search found.", "values": [{"quantity": "barrier", "definition": "The energy of the saddle less that of the adsorbed complex. The path itself starts 0.20 eV above the latter, and no barrier between those two was calculated.", "eV": {"r²SCAN+rVV10": 0.66, "HSE06-D3(BJ)": 0.65, "rev-vdW-DF2": 0.61, "RPBE": 0.67, "ωB97M-V": 0.6}, "agreement": "The slab's 4 methods with dispersion span 0.06 eV, or 9% of r²SCAN+rVV10's value.", "zero_point_term_to_add_eV": {"r²SCAN+rVV10": -0.02}}, {"quantity": "saddle's energy from the gas", "definition": "The energy of the saddle less that of the reactants apart. It's negative where the saddle lies below the gas's level.", "eV": {"r²SCAN+rVV10": -0.17, "HSE06-D3(BJ)": -0.11, "rev-vdW-DF2": 0.0, "RPBE": 1.04, "ωB97M-V": -0.16}, "agreement": "The slab's 4 methods with dispersion span 0.17 eV, or 100% of r²SCAN+rVV10's value. RPBE, without dispersion, has the opposite sign to r²SCAN+rVV10.", "zero_point_term_to_add_eV": {"r²SCAN+rVV10": 0.0}}, {"quantity": "reverse barrier", "definition": "The energy of the saddle less that of the path's end.", "eV": {"r²SCAN+rVV10": 0.9, "HSE06-D3(BJ)": 0.85, "rev-vdW-DF2": 0.77, "RPBE": 0.69, "ωB97M-V": 0.85}, "agreement": "The slab's 4 methods with dispersion span 0.13 eV, or 14% of r²SCAN+rVV10's value.", "zero_point_term_to_add_eV": {"r²SCAN+rVV10": -0.02}}, {"quantity": "largest rise", "definition": "Each method's own largest rise from one state to a later one, between the reactants and the products, among the path's states that it calculated. In r²SCAN+rVV10 it's from the adsorbed complex to the saddle.", "eV": {"r²SCAN+rVV10": 0.66, "HSE06-D3(BJ)": 0.65, "rev-vdW-DF2": 0.61, "RPBE": 1.04, "ωB97M-V": 0.6}, "agreement": "The slab's 4 methods with dispersion span 0.06 eV, or 9% of r²SCAN+rVV10's value.", "zero_point_term_to_add_eV": {"r²SCAN+rVV10": -0.02}}, {"quantity": "adsorption energy", "definition": "The energy of the adsorbed complex less that of the reactants apart. It's negative where the gas binds, before it reacts. Only places near the reacting sites were searched.", "eV": {"r²SCAN+rVV10": -0.83, "HSE06-D3(BJ)": -0.76, "rev-vdW-DF2": -0.61, "RPBE": 0.37, "ωB97M-V": -0.76}, "agreement": "The slab's 4 methods with dispersion agree on the sign, and span 0.22 eV, or 27% of r²SCAN+rVV10's value. RPBE, without dispersion, has the opposite sign to r²SCAN+rVV10.", "zero_point_term_to_add_eV": {"r²SCAN+rVV10": 0.02}}, {"quantity": "reaction energy", "definition": "The energy of the products apart less that of the reactants apart. It's negative where the step releases energy. The surface after was relaxed from this path's end, and may not be in its lowest form.", "eV": {"r²SCAN+rVV10": -0.8, "HSE06-D3(BJ)": -0.73, "rev-vdW-DF2": -0.77, "RPBE": -0.54, "ωB97M-V": -0.81}, "agreement": "The slab's 4 methods with dispersion agree on the sign, and span 0.08 eV, or 10% of r²SCAN+rVV10's value. RPBE, without dispersion, has the same sign as r²SCAN+rVV10.", "zero_point_term_to_add_eV": {"r²SCAN+rVV10": 0.01}}, {"quantity": "reaction energy before anything leaves", "definition": "The energy of the path's end less that of the reactants apart.", "eV": {"r²SCAN+rVV10": -1.07, "HSE06-D3(BJ)": -0.96, "rev-vdW-DF2": -0.77, "RPBE": 0.35, "ωB97M-V": -1.01}, "agreement": "The slab's 4 methods with dispersion agree on the sign, and span 0.30 eV, or 28% of r²SCAN+rVV10's value. RPBE, without dispersion, has the opposite sign to r²SCAN+rVV10.", "zero_point_term_to_add_eV": {"r²SCAN+rVV10": 0.03}}, {"quantity": "desorption energy of what leaves", "definition": "The energy of the products apart less that of the path's end. It includes the surface's relaxation afterwards, and no barrier to it was searched for.", "eV": {"r²SCAN+rVV10": 0.27, "HSE06-D3(BJ)": 0.23, "rev-vdW-DF2": 0.0, "RPBE": -0.89, "ωB97M-V": 0.2}, "agreement": "The slab's 4 methods with dispersion span 0.27 eV, or 100% of r²SCAN+rVV10's value. RPBE, without dispersion, has the opposite sign to r²SCAN+rVV10.", "zero_point_term_to_add_eV": {"r²SCAN+rVV10": -0.02}}, {"quantity": "energy of the deepest bound state that a separate search found", "definition": "From the reactants apart. The potential proposed it, and DFT relaxed it. The way into it wasn't calculated. In it the exchange is done, and the molecule that is to leave is still adsorbed. It has the bonds Zn22–Cl148 2.32, Zn24–Cl148 2.32, Zn27–Cl149 2.64, Zn48–F130 2.24, F130–Si145 1.60, Si145–Cl146 2.00, Si145–Cl147 1.99 and Si145–Cl149 2.04 Å.", "eV": {"r²SCAN+rVV10": -1.69, "HSE06-D3(BJ)": -1.58, "rev-vdW-DF2": -1.36, "RPBE": -0.31, "ωB97M-V": -1.6}, "agreement": "The slab's 4 methods with dispersion agree on the sign, and span 0.33 eV, or 20% of r²SCAN+rVV10's value. RPBE, without dispersion, has the same sign as r²SCAN+rVV10."}, {"quantity": "rise from that state", "definition": "The energy of the leaving gas and the surface after the step, less that state's. It is the leaving molecule's desorption (with any later settling of the surface), after the exchange, from the most strongly bound state that a separate search found. It matters only if the molecule reaches that state. The other values count from the path's own states.", "eV": {"r²SCAN+rVV10": 0.89, "HSE06-D3(BJ)": 0.85, "rev-vdW-DF2": 0.59, "RPBE": -0.23, "ωB97M-V": 0.79}, "agreement": "The slab's 4 methods with dispersion span 0.30 eV, or 34% of r²SCAN+rVV10's value. RPBE, without dispersion, has the opposite sign to r²SCAN+rVV10."}], "rate_constants": {"about": "log₁₀ of rates in s⁻¹ over one saddle at one site, by harmonic transition-state theory. Each takes its method's energies, and r²SCAN+rVV10's quantum vibrations of the atoms that the zero-point terms cover, with those under 50 cm⁻¹ raised to that. The spread is that of the methods with dispersion. It isn't the whole error, since tunnelling, other paths, anharmonic motion and the other atoms' entropy are left out. None is given where a barrier is too low for the theory, or from a molecule that the method binds by under 3kT. They haven't been checked against measurements, and aren't rates of growth or etching.", "tables": [{"of": "From the gas over the saddle. It's for a free site and an ideal gas at 1 Torr, and holds while adsorbed molecules mostly desorb again. None is given where they would mostly fill the site.", "rates": [{"celsius": 150, "log10_per_second": {"r²SCAN+rVV10": 2.2, "HSE06-D3(BJ)": 1.4, "rev-vdW-DF2": 0.2, "RPBE": -12.3, "ωB97M-V": 2.0}, "spread_in_decades": 2.0}, {"celsius": 250, "log10_per_second": {"r²SCAN+rVV10": 1.9, "HSE06-D3(BJ)": 1.4, "rev-vdW-DF2": 0.3, "RPBE": -9.8, "ωB97M-V": 1.8}, "spread_in_decades": 1.6}, {"celsius": 350, "log10_per_second": {"r²SCAN+rVV10": 1.8, "HSE06-D3(BJ)": 1.3, "rev-vdW-DF2": 0.4, "RPBE": -8.0, "ωB97M-V": 1.7}, "spread_in_decades": 1.4}]}, {"of": "From the adsorbed complex over the saddle. The molecule can desorb instead, so this doesn't rank gases by how readily they react.", "rates": [{"celsius": 150, "log10_per_second": {"r²SCAN+rVV10": 4.3, "HSE06-D3(BJ)": 4.5, "rev-vdW-DF2": 4.9, "RPBE": null, "ωB97M-V": 5.0}, "spread_in_decades": 0.7}, {"celsius": 250, "log10_per_second": {"r²SCAN+rVV10": 5.8, "HSE06-D3(BJ)": 6.0, "rev-vdW-DF2": 6.3, "RPBE": null, "ωB97M-V": 6.4}, "spread_in_decades": 0.6}, {"celsius": 350, "log10_per_second": {"r²SCAN+rVV10": 6.8, "HSE06-D3(BJ)": 7.0, "rev-vdW-DF2": 7.2, "RPBE": null, "ωB97M-V": 7.3}, "spread_in_decades": 0.5}]}, {"of": "Backwards from the path's end over the saddle. The molecule can desorb instead, so this doesn't rank gases by how readily they react.", "rates": [{"celsius": 150, "log10_per_second": {"r²SCAN+rVV10": 1.3, "HSE06-D3(BJ)": 1.9, "rev-vdW-DF2": null, "RPBE": null, "ωB97M-V": 1.9}}, {"celsius": 250, "log10_per_second": {"r²SCAN+rVV10": 3.3, "HSE06-D3(BJ)": 3.8, "rev-vdW-DF2": null, "RPBE": null, "ωB97M-V": 3.8}}, {"celsius": 350, "log10_per_second": {"r²SCAN+rVV10": 4.7, "HSE06-D3(BJ)": 5.1, "rev-vdW-DF2": null, "RPBE": null, "ωB97M-V": 5.1}}]}]}, "states": {"about": "All of these are r²SCAN+rVV10's, unless a key names another method. An atom's number is its place in the cell, and a bonded neighbour is any atom within about 1.3 times the sum of the covalent radii, which at a saddle can be a mere contact. Energies count from the surface before the step, with any arriving gas far away. An imaginary wavenumber is from DFT's curvature along a direction that the optimiser's model gave, so its size is a lower limit. A slab's gap and edges are those of the whole thin slab at its k-points, surface states and underside included, so they aren't the material's own. Where a molecule has no bound empty level, its LUMO is a state of its box. The dipole is the whole cell's, and is positive where its positive end is on top.", "in_order": [{"state": "the surface before the step", "is": "a minimum", "bonded_neighbours_Å": {"Zn43": "F87 1.96, F100 2.00, F97 2.00, F120 2.00, F123 2.00", "F130": "Zn24 1.93, Zn22 1.93"}, "bader_charges_e": {"Zn43": 1.52, "F130": -0.75}, "gap_eV": {"r²SCAN+rVV10": 3.8, "HSE06-D3(BJ)": 5.56}, "band_edges_from_the_vacuum_eV": {"r²SCAN+rVV10": {"highest_filled": -8.33, "lowest_empty": -4.53}, "HSE06-D3(BJ)": {"highest_filled": -9.63, "lowest_empty": -4.06}}, "dipole_e_Å": -0.01}, {"state": "the arriving gas", "is": "a molecule of SiCl₄", "lengths_Å": {"Si145–Cl148": 2.02}, "bonded_neighbours_Å": {"Si145": "Cl149 2.02, Cl146 2.02, Cl147 2.02, Cl148 2.02", "Cl148": "Si145 2.02"}, "bader_charges_e": {"Si145": 3.03, "Cl148": -0.76}, "homo_lumo_gap_eV": {"r²SCAN+rVV10": 7.08, "HSE06-D3(BJ)": 7.89}}, {"state": "the adsorbed complex", "is": "a minimum off the path, the lowest that was found with the gas whole, which may lie at another site", "energy_eV": -0.83, "lengths_Å": {"Si145–Cl148": 2.05, "Cl146–Zn42": 2.64, "Cl148–Zn43": 2.64}, "bonded_neighbours_Å": {"Zn42": "F83 1.99, F120 2.01, F97 2.01, F94 2.02, F117 2.02, Cl146 2.64", "Zn43": "F87 1.99, F97 2.01, F120 2.01, F100 2.02, F123 2.02, Cl148 2.64", "Si145": "Cl149 1.99, Cl147 2.01, Cl148 2.05, Cl146 2.05", "Cl146": "Si145 2.05, Zn42 2.64", "Cl148": "Si145 2.05, Zn43 2.64"}, "bader_charges_e": {"Zn42": 1.5, "Zn43": 1.5, "Si145": 3.03, "Cl146": -0.72, "Cl148": -0.72, "sum over the atoms from the gas": 0.12}, "gap_eV": {"r²SCAN+rVV10": 3.82, "HSE06-D3(BJ)": 5.59}, "dipole_e_Å": 0.51, "other_bonds_since_the_reactants": "Zn42–Cl146 formed"}, {"state": "the path's start", "is": "a minimum", "energy_eV": -0.63, "lengths_Å": {"Cl148–Zn43": 2.61, "Si145–F130": 3.5, "Si145–Cl148": 2.07}}, {"state": "the saddle", "is": "a saddle", "energy_eV": -0.17, "lengths_Å": {"Cl148–Zn43": 2.46, "Si145–F130": 2.07, "Si145–Cl148": 2.17}, "angles_deg": {"Si145–Cl148–Zn43": 123, "Cl148–Si145–F130": 80}, "imaginary_wavenumber_per_cm": 107, "bonded_neighbours_Å": {"Zn43": "F100 2.04, F87 2.04, F123 2.04, F120 2.04, F97 2.05, Cl148 2.46", "F130": "Si145 2.07, Zn24 2.09, Zn22 2.11", "Si145": "Cl147 2.02, Cl146 2.05, Cl149 2.08, Cl148 2.17, F130 2.07", "Cl148": "Si145 2.17, Zn43 2.46"}, "bader_charges_e": {"Zn43": 1.49, "F130": -0.82, "Si145": 3.02, "Cl148": -0.69}, "gap_eV": {"r²SCAN+rVV10": 3.24, "HSE06-D3(BJ)": 4.37}, "dipole_e_Å": -0.26}, {"state": "the path's end", "is": "a minimum", "energy_eV": -1.07, "lengths_Å": {"Cl148–Zn43": 2.19, "Si145–F130": 1.6, "Si145–Cl148": 3.83}, "bonded_neighbours_Å": {"Zn43": "F123 2.07, F120 2.07, F87 2.12, F100 2.16, F97 2.16, Cl148 2.19", "F130": "Si145 1.60", "Si145": "F130 1.60, Cl149 1.99, Cl147 1.99, Cl146 2.07", "Cl148": "Zn43 2.19"}, "bader_charges_e": {"Zn43": 1.42, "F130": -0.88, "Si145": 3.13, "Cl148": -0.66}, "gap_eV": {"r²SCAN+rVV10": 2.85, "HSE06-D3(BJ)": 3.93}, "dipole_e_Å": 0.2, "other_bonds_since_the_reactants": "Zn48–Cl146 formed, and Zn22–F130 and Zn24–F130 parted"}, {"state": "the surface after the step", "is": "a minimum", "lengths_Å": {"Cl148–Zn43": 2.54}, "bonded_neighbours_Å": {"Zn43": "F87 2.03, F100 2.06, F97 2.07, F120 2.07, F123 2.07, Cl148 2.54", "Cl148": "Zn24 2.43, Zn22 2.43, Zn43 2.54"}, "bader_charges_e": {"Zn43": 1.48, "Cl148": -0.6}, "gap_eV": {"r²SCAN+rVV10": 3.8, "HSE06-D3(BJ)": 5.44}, "band_edges_from_the_vacuum_eV": {"r²SCAN+rVV10": {"highest_filled": -8.27, "lowest_empty": -4.47}, "HSE06-D3(BJ)": {"highest_filled": -9.43, "lowest_empty": -4.0}}, "dipole_e_Å": 0.06, "other_bonds_since_the_reactants": "Zn22–Cl148 and Zn24–Cl148 formed"}, {"state": "the leaving gas", "is": "a molecule of SiCl₃F", "lengths_Å": {"Si145–F130": 1.57}, "bonded_neighbours_Å": {"F130": "Si145 1.57", "Si145": "F130 1.57, Cl147 2.01, Cl146 2.01, Cl149 2.01"}, "bader_charges_e": {"F130": -0.86, "Si145": 3.14}, "homo_lumo_gap_eV": {"r²SCAN+rVV10": 7.46, "HSE06-D3(BJ)": 8.18}}]}, "structures": {"about": "Positions in Å of the reacting groups and the atoms that hold them, with the vacuum along +z. The minima and saddles are r²SCAN+rVV10's. The slab is periodic in its plane, so two bonded atoms may be printed a cell apart.", "the path's start": "Zn22 13.27 4.67 13.98; Zn24 13.27 7.81 13.99; Zn43 9.95 6.24 13.93; Zn48 16.57 6.24 13.80; F87 9.89 6.24 11.92; F97 11.20 4.66 13.95; F100 11.20 7.83 13.96; F120 8.72 4.64 13.96; F123 8.71 7.84 13.96; F130 13.20 6.24 15.12; Si145 11.00 6.18 17.85; Cl146 12.04 4.49 17.54; Cl147 12.11 7.84 17.63; Cl148 9.44 6.25 16.48; Cl149 10.13 6.16 19.67", "the saddle": "Zn22 13.29 4.64 13.89; Zn24 13.30 7.86 13.93; Zn43 10.07 6.23 13.95; Zn48 16.61 6.24 13.82; F87 9.84 6.26 11.93; F97 11.29 4.62 13.57; F100 11.27 7.86 13.81; F120 8.79 4.64 14.04; F123 8.80 7.81 14.11; F130 13.00 6.25 15.23; Si145 12.48 6.01 17.22; Cl146 14.17 4.86 17.23; Cl147 12.81 7.99 17.49; Cl148 10.54 5.69 16.30; Cl149 11.74 5.42 19.07", "the path's end": "Zn22 13.27 4.52 13.72; Zn24 13.27 7.97 13.72; Zn43 10.02 6.24 14.10; Zn48 16.60 6.24 13.88; F87 9.87 6.24 11.99; F97 11.31 4.57 13.64; F100 11.31 7.92 13.65; F120 8.74 4.62 13.97; F123 8.74 7.86 13.98; F130 13.67 6.25 15.48; Si145 14.36 6.26 16.92; Cl146 16.39 6.24 16.52; Cl147 13.89 7.94 17.87; Cl148 10.60 6.23 16.21; Cl149 13.86 4.60 17.89", "the deeper bound state": "Zn22 13.30 4.65 14.02; Zn24 13.30 7.84 14.00; Zn27 16.59 9.37 13.85; Zn43 10.00 6.25 13.80; Zn48 16.61 6.23 13.83; F87 9.83 6.24 11.85; F97 11.22 4.66 13.84; F100 11.22 7.83 13.84; F120 8.77 4.70 14.14; F123 8.77 7.80 14.14; F130 16.81 6.45 16.06; Si145 16.98 7.50 17.25; Cl146 15.65 7.01 18.66; Cl147 18.85 7.46 17.90; Cl148 13.19 6.25 15.69; Cl149 16.51 9.34 16.49"}, "run_times": ["search for a molecule's low forms with the learned potential OrbMol-v2, 2 runs (5 atoms): 13 to 18 s each on 8 vCPUs (AMD EPYC).", "search for the step's paths with the learned potential PET-MAD and D3(BJ) (149 atoms): 4,689 s on 16 vCPUs (AMD EPYC).", "r²SCAN+rVV10 relaxation, with the learned potential PET-MAD choosing the steps, 13 runs (144 to 149 atoms): 40 to 113 s each on 16 vCPUs (AMD EPYC, Intel Xeon).", "r²SCAN+rVV10 single point, with a search for lower electronic states, 16 runs (144 to 149 atoms): 68 to 144 s each on 16 vCPUs (AMD EPYC, Intel Xeon).", "r²SCAN+rVV10 relaxation of a molecule in the DFT code, with the learned potential PET-MAD choosing the steps, 3 runs (5 atoms): 16 to 23 s each on 8 vCPUs (AMD EPYC).", "r²SCAN+rVV10 single point of a molecule in the DFT code, with a search for lower electronic states, 5 runs (5 atoms): 22 to 35 s each on 8 vCPUs (AMD EPYC).", "r²SCAN+rVV10 search for saddles and their ends in the DFT code, with the learned potential PET-MAD choosing the steps (149 atoms): 1,109 s on 16 vCPUs (AMD EPYC).", "rev-vdW-DF2 single point of a molecule in the DFT code, with a search for lower electronic states, 4 runs (5 atoms): 15 to 26 s each on 8 vCPUs (AMD EPYC).", "RPBE single point of a molecule in the DFT code, with a search for lower electronic states, 4 runs (5 atoms): 8 to 12 s each on 8 vCPUs (AMD EPYC).", "HSE06-D3(BJ) single point of a molecule in the DFT code, with a search for lower electronic states, 4 runs (5 atoms): 16 to 28 s each on 8 vCPUs (AMD EPYC).", "ωB97M-V single point of a molecule in the DFT code, with a search for lower electronic states, 4 runs (5 atoms): 55 to 99 s each on 8 vCPUs (AMD EPYC).", "rev-vdW-DF2 single point, with a search for lower electronic states, 4 runs (144 to 149 atoms): 45 to 55 s each on 16 vCPUs (AMD EPYC).", "RPBE single point, with a search for lower electronic states, 4 runs (144 to 149 atoms): 37 to 47 s each on 16 vCPUs (AMD EPYC).", "HSE06-D3(BJ) single point, with a search for lower electronic states, 2 runs (144 to 149 atoms): 18 to 21 s each on one H100.", "ωB97M-V single point, with a search for lower electronic states, 2 runs (144 atoms): 36 to 44 s each on one H200.", "rev-vdW-DF2 single points on 4 structures in the DFT code, with a search for lower electronic states (149 atoms): 213 s on 16 vCPUs (AMD EPYC).", "RPBE single points on 4 structures in the DFT code, with a search for lower electronic states (149 atoms): 161 s on 16 vCPUs (AMD EPYC).", "HSE06-D3(BJ) single points on 4 structures in the DFT code, with a search for lower electronic states (149 atoms): 69 s on one H100.", "ωB97M-V single points on 4 structures in the DFT code, with a search for lower electronic states (149 atoms): 157 s on one H200.", "r²SCAN+rVV10 force constants by finite differences in the DFT code, 5 runs (144 to 149 atoms): 511 to 1,129 s each on 16 vCPUs (AMD EPYC).", "r²SCAN+rVV10 force constants by finite differences in the DFT code, 2 runs (5 atoms): 74 to 81 s each on 8 vCPUs (AMD EPYC).", "search for bound states with the learned potential PET-MAD and D3(BJ) (149 atoms): 313 s on 16 vCPUs (AMD EPYC).", "ωB97M-V single point, with a search for lower electronic states, 2 runs (144 to 149 atoms): 41 to 46 s each on one H100.", "HSE06-D3(BJ) single point, with a search for lower electronic states, 2 runs (144 atoms): 18 s each on one H200.", "search for low forms with the learned potential PET-MAD and D3(BJ) (144 atoms): 1,253 s on 16 vCPUs (Intel Xeon).", "r²SCAN+rVV10 relaxation of a molecule in the DFT code, with the learned potential OrbMol-v2 choosing the steps, 2 runs (5 atoms): 16 to 17 s each on 16 vCPUs (AMD EPYC)."]}